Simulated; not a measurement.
{"formula": "SnSO4", "space_group": "P-1", "property": "surface energy and band edges", "of": {"face": "(0 1 1)", "termination": "Sn, with 2 O at 1.12 Å beneath it as cut"}, "method": {"name": "r²SCAN+rVV10 on a slab, with HSE06 for the band edges that are marked so", "program": "dft", "known_error": "In our tests on ten faces, ionisation energies were on average 0.4 eV off in HSE06 and 0.8 in r²SCAN, and up to 1.1 and 1.7 too low (MgO), and seven faces' affinities 0.3 and 0.4 eV off on average, and up to 0.9 and 1.2; the surface energy is untested."}, "notes": ["The band edges are the crystal's own, and leave out the face's states in the gap.", "Layers, chains or molecules can stay where the learned potential left them, with forces under the limit, so the outer atoms' moves are unsure.", "The cut isn't flat, but goes round some atoms.", "The cut breaks 4.6 Sn–O (2.33 Å) bonds per nm², besides 4.6 Sn–O (2.90 Å) contacts, for the two new faces together.", "The slab is bare and stoichiometric. A learned potential (PET-OMat) chose its cut and starting positions, from which r²SCAN+rVV10 relaxed it, with its middle held. A reconstruction may have been missed.", "The values leave out spin–orbit coupling.", "The remaining notes are on the crystal's structure and ground state.", "The gap in r²SCAN+rVV10 is typically 20 to 30% too narrow, by our tests."], "structure": {"cell": {"a": 4.79, "b": 4.966, "c": 7.246, "alpha": 96.71, "beta": 100.67, "gamma": 88.03}, "sites": [["Sn", "2i", 0.2298, 0.6949, 0.6991], ["S", "2i", 0.257, 0.8122, 0.191], ["O", "2i", 0.0346, 0.1766, 0.7708], ["O", "2i", 0.2642, 0.6764, 0.9999], ["O", "2i", 0.359, 0.0962, 0.2096], ["O", "2i", 0.4431, 0.6576, 0.3305]], "relaxed_in": "r²SCAN+rVV10", "starting_structure": "a calculated one from the Materials Project", "slab": {"atoms": 60, "thickness_A": 19.2, "surface_cell": {"a": 4.79, "b": 9.25, "gamma": 99.4}}}, "values": {"surface_energy_J_per_m2": 0.32, "ionisation_energy_eV": 5.15, "electron_affinity_eV": 1.39, "ionisation_energy_hse06_eV": 5.47, "electron_affinity_hse06_eV": 1.0, "gap_at_face_eV": 3.49, "empty_surface_states_below_conduction_bottom_eV": 0.27, "tensile_surface_stress_averaged_over_directions_N_per_m": -0.1, "outer_atoms_move_out_from_slab_middle_A": {"Sn": -0.33}}, "ground_state": {"method": "r²SCAN+rVV10", "program": "dft", "energy_above_hull_meV_per_atom": 72, "magnetic_order": "none"}, "notes_on_the_results": {"notes": ["The remaining notes are on the crystal's structure and ground state.", "The crystal's relaxation began in space group P-1 with 24 atoms in the primitive cell, and ended within 0.03 Å of a smaller cell in that group.", "Another structure of this formula, a measured one (COD 2106908) in space group Pnma, lies 18 meV per atom below the crystal."]}, "run_times": {"this_property": ["The learned potential PET-OMat, first guess at the structure, which DFT may not use (12 atoms): 14 s on 4 vCPUs (AMD EPYC).", "The learned potential PET-OMat, screening and relaxations of candidate slabs, 3 runs (at most 128 atoms): from 81 s (1 face) to 6.9 min (14 faces) on 16 vCPUs (Intel Xeon), summing to 10 min.", "r²SCAN+rVV10 relaxation in a fixed cell, 8 runs (cell with vacuum): from 18 s (24 atoms, 16 k-points, 9 steps) to 58 s (60 atoms, 12 k-points, 12 steps) on 16 vCPUs, summing to 5.0 min.", "r²SCAN+rVV10 single point, 11 runs: from 5 s (12 atoms, 105 k-points) to 27 s (60 atoms, 15 k-points, cell with vacuum) on 16 vCPUs (AMD EPYC), summing to 2.5 min.", "r²SCAN+rVV10 single point, 4 runs: from 12 s (12 atoms, 100 k-points) to 20 s (24 atoms, 9 k-points, cell with vacuum) on 4 vCPUs (AMD EPYC), summing to 63 s.", "r²SCAN+rVV10 single point with band energies, 4 runs (cell with vacuum): from 29 s (60 atoms, 15 k-points, bands at 29 k-points) to 59 s (60 atoms, 15 k-points, bands at 22 k-points) on 16 vCPUs (AMD EPYC), summing to 2.6 min.", "r²SCAN+rVV10 single point with band energies, 2 runs (12 atoms, bands at 1 k-point): 7 s (36 k-points) and 9 s (54 k-points) on 4 vCPUs (AMD EPYC).", "HSE06 single point with band energies (12 atoms, 36 k-points, bands at 5 k-points): 15 s on 16 vCPUs (AMD EPYC).", "HSE06 single point, 4 runs (cell with vacuum): from 93 s (24 atoms, 9 k-points) to 6.3 min (36 atoms, 6 k-points) on 16 vCPUs (AMD EPYC), summing to 16 min.", "Together these used 9.7 vCPU-hours.", "These runs were for 4 cuts of its faces together."]}}